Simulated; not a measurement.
{"formula": "NaBeSb", "space_group": "P6_3/mmc", "property": "core-level shift in X-ray photoemission", "of": {"line": "Be 1s", "reference": "beryllium, in space group 194"}, "method": {"name": "r²SCAN without spin–orbit coupling, with a core electron taken out of one atom in a supercell of 54 atoms, and the valence electrons relaxed (ΔSCF). Our own script subtracts the reference crystal's result", "program": "VASP 6.6.1, with our DFT code and pydefect 0.10.1 for a charged supercell's images", "known_error": "In our tests on 31 lines of mostly covalent crystals with a gap and no oxygen or halogen, it missed the measured shifts by 0.3 eV on average, usually too high, and by about 0.9 in diamond, AlN and ZnS, while in ionic oxides most shifts were about 1 eV too high."}, "notes": ["The hole leaves the supercell charged. The screening part includes a correction of +0.23 eV for its periodic images, with the electrons' permittivity of 6.7 to 9.4 that our DFT code gives in r²SCAN.", "Counted from the valence band's top, as the known error's measurements of such crystals are too, a shift tells as much of that top as of the atom's charge. Counted from the Fermi level, as most spectra are, the line would lie higher by up to that top's real distance from the conduction band. The top is r²SCAN's, whose error differs between kinds of state, so a small shift between two crystals with unlike tops may be the functional's.", "If the valence band's top is mainly of the p states of Sb, spin–orbit coupling would raise it, and the shift with it, by tenths of an eV.", "A positive shift is a higher binding energy than the reference's. The initial-state part is from the level's depth in the ground state, and the screening part is positive where the hole is screened less well than in the reference. Satellites, vibrations and surfaces are left out.", "The level's depth is from the crystal's own cell, and the screening part from two runs of the supercell with the same settings, with the hole and without. There the hole's atom is a species of its own, and the others may have softer PAW files.", "The reference was calculated at its measured structure.", "The remaining notes are on the crystal's structure and ground state.", "The gap in r²SCAN is typically 20 to 30% too narrow, by our tests.", "With spin–orbit coupling a gap in r²SCAN is usually too narrow, so it needn't be nearer the real one than the gap without."], "caution": "The crystal's structure or ground state is in some doubt; see the notes after the results.", "structure": {"cell": {"a": 4.153, "c": 9.283}, "sites": [["Na", "2a", 0, 0, 0], ["Be", "2c", "1/3", "2/3", 0.25], ["Sb", "2d", "1/3", "2/3", 0.75]], "relaxed_in": "r²SCAN", "starting_structure": "a measured one from the Crystallography Open Database"}, "values": {"binding_energy_from_the_valence_band_top_eV": 112.05, "binding_energy_shift_eV": 0.25, "initial_state_part_eV": 0.19, "screening_part_eV": 0.06, "counted_from": "the valence band's top", "reference_counted_from": "the Fermi level"}, "ground_state": {"method": "r²SCAN", "program": "our DFT code", "energy_above_hull_meV_per_atom": 3, "magnetic_order": "none"}, "notes_on_the_results": {"notes": ["The remaining notes are on the crystal's structure and ground state.", "Only estimates put some other structures of this formula higher, so one may still be lower. They rest partly on a stored DFT result in VASP's r²SCAN+D3, shifted by a fit to the scale of our DFT code's r²SCAN, and partly on a structure that a learned potential relaxed, and DFT didn't."]}, "run_times": {"this_property": ["Our DFT code, r²SCAN DFPT permittivity and Born charges with their ground state (6 atoms, 196 k-points, 605-point k-mesh for the density and further k-points of its own for the field's response): 60 s on 4 vCPUs (AMD EPYC).", "pydefect, image-charge correction: 2 s on 4 vCPUs (AMD EPYC).", "Its runs, timed or not, include those on its reference."]}}